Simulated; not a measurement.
{"formula": "Ca3CdBr8", "space_group": "R-3m", "property": "orbital make-up of the electronic states", "method": {"name": "r²SCAN+rVV10, with Löwdin's projections of the states", "program": "our DFT code", "known_error": "In our tests on 61 crystals, our DFT code and VASP agreed within 0.05 eV on a centre and 1 point on a share nine times in ten, but another choice of orbitals often changes a share by 10 to 60% of itself, and typically moves a centre by 0.1 eV, or by 0.3 for an early metal's d and 0.7 for a metal's p."}, "notes": ["Our DFT code projects the states on free atoms' orbitals, made orthogonal by Löwdin's method, and our own script averages over energy, so counts and shares are approximate.", "A shell's centre is the mean energy of the middle 80% of its filled states, over all its element's atoms, and its marks are the means around their 10% and 90% points. Its count includes its share of the bonds, so a formally empty shell has one too.", "In our tests against measurement (in arXiv:1505.05245 and arXiv:2007.11150), r²SCAN put the d states of Zn and Cd 1.6 to 3.2 eV too high.", "Energies are from the valence-band top, and states are counted down to −17 eV. A shell may have gaps between its marks, so its centre is a mean and needn't be a level. Weight in a distant band can pull a mark far out, and the centre too.", "The shares of the highest filled and the lowest empty state are means over any states that are degenerate with them. Those within 0.3 eV can differ, since a flatter band nearby can outweigh that state.", "The empty d shell of Ca is projected on for the shares, and not for the counts.", "The d shell of Ca is wide enough to take in part of the neighbours' states, so its weight in the filled states can be too high.", "These states are calculated without spin–orbit coupling, which would split Br 4p.", "The remaining notes are on the crystal's structure and ground state.", "The gap of a halide in r²SCAN+rVV10 is typically 25 to 35% too narrow, by our tests."], "caution": "Some of these results are doubtful; see the notes after them.", "structure": {"cell": {"a": 4.154, "c": 75.154}, "sites": [["Ca", "3a", 0, 0, 0], ["Ca", "6c", 0, 0, 0.4177], ["Cd", "3b", 0, 0, 0.5], ["Br", "6c", 0, 0, 0.0631], ["Br", "6c", 0, 0, 0.147], ["Br", "6c", 0, 0, 0.2278], ["Br", "6c", 0, 0, 0.3121]], "relaxed_in": "r²SCAN+rVV10", "starting_structure": "a calculated one, made by putting other elements into a structure from the Materials Project or the Crystallography Open Database and relaxing it with the learned potential PET-OMat"}, "values": {"filled_shells": {"Cd 4d": {"electrons_per_atom": 10.0, "centre_eV": -6.95, "lower_mark_eV": -7.1, "upper_mark_eV": -6.8}, "Br 4p": {"electrons_per_atom": 5.7, "centre_eV": -1.31, "lower_mark_eV": -2.4, "upper_mark_eV": -0.4}}, "shares_within_0.3_eV_of_the_valence_band_top_percent": {"Br 4p": 96, "Cd 4d": 2, "Ca 3d": 1, "the rest": 1}, "shares_within_0.3_eV_of_the_conduction_band_bottom_percent": {"Br 4p": 25, "the rest": 75}, "shares_of_the_highest_filled_state_percent": {"Br 4p": 99, "the rest": 1}, "shares_of_the_lowest_empty_state_percent": {"Br 4p": 23, "the rest": 77}}, "ground_state": {"method": "r²SCAN+rVV10", "program": "our DFT code", "energy_above_hull_meV_per_atom": 8, "magnetic_order": "none"}, "notes_on_the_results": {"notes": ["The rest of the states lies in shells that aren't named, such as most elements' outer s, or in no orbital, as between the atoms. At the conduction-band bottom it is so large that the named shells are a poor description. Most metals' empty p shells aren't projected on, so their neighbours' counts and shares take in part of that weight."]}, "run_times": {"this_property": ["Our DFT code, r²SCAN+rVV10 single point with density of states, 2 runs (12 atoms, 7×7×7 k-mesh, 16×16×16 k-mesh for the density of states): 39 to 84 s each on 16 vCPUs.", "Of these, the runs added for the analysis of the shells (methods run: r²SCAN+rVV10) used 10 vCPU-minutes.", "Of these, the runs added for the analysis of the band edges (methods run: r²SCAN+rVV10) used 22 vCPU-minutes.", "A calculation may also rest on runs that weren't added for it."]}}